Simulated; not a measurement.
{"formula": "CePaN2", "space_group": "R-3m", "property": "magnetic ground state among collinear orders", "method": {"name": "r²SCAN", "program": "dft", "known_error": "On compounds of Ce, Yb and the actinides in our tests, it told rightly whether a magnet has a net moment or is an antiferromagnet in 29 of 41, and gave moments to 30 of 43 that have no magnetic order. Its competing phases and elements may have used any of our builds. Put on one zero, their energies agreed within 0.13 meV per atom in nine of ten, but about one magnetic run in fifty ended in another state."}, "notes": ["The moments are spins alone, and a site's is that within a sphere whose radius is about 0.4 of its atom's shortest bond.", "The values with spin–orbit coupling rest on a further run, with no atom moved and the spins started along c. All the others leave it out. A small change in Ce's spin doesn't show that the coupling matters little.", "Few compounds of Pa have been made, so a missing competing phase is likelier than usual.", "r²SCAN leaves the 4f electron of trivalent Ce at the Fermi level, which can make an insulator a metal. A partly filled 4f shell has several states in r²SCAN, and a calculation can end in one that is up to 0.1 eV per atom above the lowest.", "DFT can miss strong correlation in the 5f bands of protactinium, so the real states at the Fermi level may be quite different.", "r²SCAN can give a metal moments that are too large, or that the real one lacks, and can choose the wrong order.", "The moment on Ce is the spin alone, without the orbital moment, which opposes the spin and is usually larger."], "caution": "Some of these results are doubtful; see the notes after them.", "values": {"magnetic_order": "antiferromagnetic", "kind_of_order_is_decided_in_this_method": true, "net_moment_μB_per_formula_unit": 0.0, "site_moments_μB": {"Ce": [0.63, -0.63], "Pa": [0.05, -0.05]}, "with_spin_orbit": {"sizes_of_spin_moments_μB": {"Ce": 0.58}}, "without_it_on_the_same_k_points": {"sizes_of_spin_moments_μB": {"Ce": 0.62}}, "list_of_orders": [{"order": "the ground state's order (spins opposed in 2/3 of the Ce–Ce pairs at 3.55 Å, 2/3 at 6.13 Å and 2/3 at 6.15 Å)", "energy_meV_per_magnetic_atom": -10.9}, {"order": "spins opposed in 2/3 of the Ce–Ce pairs at 3.55 Å, 1/3 at 6.13 Å and 2/3 at 6.15 Å", "energy_meV_per_magnetic_atom": -9.9}, {"order": "spins opposed in none of the Ce–Ce pairs at 3.55 Å, all at 6.13 Å and none at 6.15 Å", "energy_meV_per_magnetic_atom": -9.4}, {"order": "spins opposed in 2/3 of the Ce–Ce pairs at 3.55 Å, 1/3 at 6.13 Å and 1/3 at 6.15 Å", "energy_meV_per_magnetic_atom": -4.8}, {"order": "parallel spins", "energy_meV_per_magnetic_atom": 0}]}, "structure": {"cell": {"a": 3.554, "c": 17.335}, "sites": [["Ce", "3a", 0, 0, 0], ["Pa", "3b", 0, 0, 0.5], ["N", "6c", 0, 0, 0.2391]], "relaxed_in": "r²SCAN", "starting_structure": "a calculated one, made by putting other elements into a structure from the Materials Project or the Crystallography Open Database and relaxing it with the learned potential PET-OMat"}, "ground_state": {"method": "r²SCAN", "program": "dft", "energy_above_hull_meV_per_atom": 0}, "notes_on_the_results": {"notes": ["By their coarse meshes of k-points, the list's energies can be several meV off.", "Spins are opposed in 2/3 of the Ce–Ce pairs at 3.55 Å. The spins form alternating (012) layers, 2.9 Å apart.", "This is the lowest state found from 12 collinear starts. The list's distances and energies, per Ce, are from rougher runs with fewer k-points, on the structure relaxed from parallel spins. With the two compared states relaxed and with the full k-points, this state lies 15.7 meV per Ce below parallel spins. The list leaves out further states, from −3.9 up."]}}